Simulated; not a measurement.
{"formula": "BaSr3Mn4O12", "space_group": "P-6m2", "property": "effective masses", "method": {"name": "r²SCAN+U without spin–orbit coupling or phonons, as the bare bands' conductivity masses, averaged over each edge's carriers at 300 K", "program": "The DFT code and BoltzTraP2 26.3.1", "known_error": "We have no test on magnets, whose masses depend strongly on the functional and the U."}, "notes": ["A carrier's mass is the harmonic mean over directions.", "The distance to the next band is the least at one k-point, among the states within 0.1 eV of the edge.", "The moments are held in their order, which a real crystal may have lost at 300 K. Another order, even of nearly the same energy, can halve or double a heavy mass.", "These masses can depend strongly on the U, and with the same U two codes differed by a quarter in one of our tests. Real carriers in such a crystal may hop as small polarons, which are left out.", "The remaining notes are on the crystal's structure and ground state.", "In our tests on oxides, the gap in r²SCAN with a U missed measured ones by 0.5 eV on average, and was about as often too wide as too narrow.", "r²SCAN+U can choose the wrong magnetic order, or give one to a crystal that really has none."], "values": {"electron_mass_mₑ": 2.8, "electron_masses_by_direction_mₑ": {"in the ab plane": 3.6, "along c": 1.9}, "electron_density_of_states_mass_mₑ": 5.3, "effective_density_of_conduction_states_at_300_K_per_cm3": 3e+20, "conduction_bottom_at": "Γ", "distance_to_the_next_conduction_band_of_its_spin_eV": 0.0, "hole_mass_mₑ": 2.1, "hole_masses_by_direction_mₑ": {"in the ab plane": 1.7, "along c": 3.2}, "hole_density_of_states_mass_mₑ": 1.9, "effective_density_of_valence_states_at_300_K_per_cm3": 6.4e+19, "valence_top_at": "Γ", "distance_to_the_next_valence_band_of_its_spin_eV": 0.18}, "structure": {"cell": {"a": 5.499, "c": 9.136}, "sites": [["Ba", "1a", 0, 0, 0], ["Sr", "1d", "1/3", "2/3", 0.5], ["Sr", "2i", "2/3", "1/3", 0.2611], ["Mn", "2g", 0, 0, 0.3635], ["Mn", "2h", "1/3", "2/3", 0.1377], ["O", "3j", 0.4827, 0.5173, 0], ["O", "3k", 0.8486, 0.1514, 0.5], ["O", "6n", 0.1684, 0.8316, 0.2546]], "relaxed_in": "r²SCAN+U (U = 1.7 eV on Mn)", "starting_structure": "a calculated one from the Materials Project"}, "ground_state": {"method": "r²SCAN+U", "program": "dft", "energy_above_hull_meV_per_atom": 15, "magnetic_order": "antiferromagnetic"}, "notes_on_the_results": {"notes": ["Two bands of one spin meet at the conduction bottom, to within 5 meV."]}, "run_times": {"this_property": ["r²SCAN+U single point with band energies, 5 runs (20 atoms, 196 k-points, spin-polarised): from 26 s (bands at 33 k-points) to 1.7 min (bands at 320 k-points) on 16 vCPUs (AMD EPYC), summing to 4.8 min.", "BoltzTraP2, band interpolation and Boltzmann transport (20 atoms, 22 bands, 232 irreducible k-points): 10 s on 4 vCPUs (Intel Xeon).", "Together these used 77 vCPU-minutes."]}}